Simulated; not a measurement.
{"formula": "C20H16N2O8", "space_group": "P-1", "property": "effective masses", "method": {"name": "r²SCAN+rVV10 without spin–orbit coupling or phonons, as the bare bands' conductivity masses, averaged over each edge's carriers at 300 K", "program": "The DFT code and BoltzTraP2 26.3.1"}, "notes": ["A carrier's mass is the harmonic mean over directions.", "The distance to the next band is the least at one k-point, among the states within 0.1 eV of the edge.", "A density-of-states mass gives the effective density of states at 300 K, and can lie under the conductivity mass where a band isn't parabolic.", "Values are capped at 50 mₑ. A heavier mass is only rough, and the interpolation's noise can make it far too light.", "Coordinates of k are in the reciprocal axes of the conventional cell.", "The remaining notes are on the crystal's structure and ground state.", "In a crystal of molecules, the gap in r²SCAN+rVV10 was typically 35 to 45% narrower than by G₀W₀ in our tests."], "structure": {"cell": {"a": 5.381, "b": 6.59, "c": 12.665, "alpha": 95.35, "beta": 98.98, "gamma": 101.59}, "sites": [["C", "2i", 0.012, 0.1942, 0.0852], ["C", "2i", 0.0459, 0.0696, 0.1608], ["C", "2i", 0.0924, 0.4657, 0.6914], ["C", "2i", 0.1102, 0.1478, 0.5857], ["C", "2i", 0.1241, 0.8425, 0.4844], ["C", "2i", 0.1432, 0.5283, 0.3753], ["C", "2i", 0.2165, 0.3076, 0.6733], ["C", "2i", 0.2287, 0.3258, 0.0488], ["C", "2i", 0.2484, 0.6772, 0.4617], ["C", "2i", 0.2975, 0.0275, 0.2102], ["H", "2i", 0.1229, 1.0192, 0.8141], ["H", "2i", 0.1808, 0.8022, 0.9542], ["H", "2i", 0.1747, 0.5886, 0.7578], ["H", "2i", 0.2378, 0.4022, 0.3568], ["H", "2i", 0.3282, 0.4662, 0.9314], ["H", "2i", 0.3935, 0.2997, 0.7254], ["H", "2i", 0.4266, 0.6736, 0.5141], ["H", "2i", 0.5146, 0.0429, 0.3513], ["O", "2i", 0.1712, 0.375, 0.9514], ["O", "2i", 0.3492, 0.0825, 0.316], ["O", "2i", 0.4441, 0.3851, 0.1061], ["O", "2i", 0.4295, 0.9408, 0.1597], ["N", "2i", 0.2273, 0.9897, 0.5685]], "relaxed_in": "r²SCAN+rVV10", "starting_structure": "a measured one from the Crystallography Open Database"}, "values": {"electron_mass_mₑ": 3.5, "electron_masses_by_direction_mₑ": {"at 17° from b": 1.9, "at 20° from the normal to the bc plane": 3.0, "normal to the ab plane": "over 50"}, "electron_density_of_states_mass_mₑ": 3.8, "effective_density_of_conduction_states_at_300_K_per_cm3": 1.8e+20, "conduction_bottom_at": "zone-boundary point k = (0, 0, 0.5)", "distance_to_the_next_conduction_band_eV": 1.27, "hole_mass_mₑ": 11, "hole_masses_by_direction_mₑ": {"along a": 4.1, "at 5° from the normal to the ac plane": 42, "at 2° from the normal to the ab plane": "over 50"}, "hole_density_of_states_mass_mₑ": 7.7, "effective_density_of_valence_states_at_300_K_per_cm3": 5.4e+20, "valence_top_at": "zone-boundary point k = (0.5, −0.5, 0)", "distance_to_the_next_valence_band_eV": 0.25}, "ground_state": {"method": "r²SCAN+rVV10", "program": "dft", "energy_above_hull_meV_per_atom": 232, "magnetic_order": "none"}, "notes_on_the_results": {"notes": ["Electrons, whose edge lies at the zone-boundary point k = (0, 0, 0.5): 1.92 mₑ at 17° from b, 3.04 at 20° from the normal to the bc plane and 6700 normal to the ab plane, with a harmonic mean of 3.53. Their density-of-states mass, with all bands and valleys, is 3.76 mₑ. At the edge's own wavevector, the next band lies 1.37 eV higher. Among the states within 0.1 eV of the edge, that vertical distance falls to about 1.27 eV.", "Holes, whose edge lies at the zone-boundary point k = (0.5, −0.5, 0): 4.09 mₑ along a, 42.3 at 5° from the normal to the ac plane and 370 at 2° from the normal to the ab plane, with a harmonic mean of 11.1. Their density-of-states mass, with all bands and valleys, is 7.73 mₑ. At the edge's own wavevector, the next band lies 0.50 eV lower. Among the states within 0.1 eV of the edge, that vertical distance falls to about 0.25 eV.", "The remaining notes are on the crystal's structure and ground state.", "Its volume ends 7% smaller than in the measured structure from which it began. The calculation leaves out thermal and zero-point expansion."], "on_the_method": {"known_error": "We have no test on crystals of molecules or on bands as narrow as its electrons' and holes', whose masses depend strongly on the functional, and whose real carriers often hop as small polarons."}}, "run_times": {"this_property": ["r²SCAN+rVV10 single point with band energies, 4 runs (46 atoms, 24 k-points): from 14 s (bands at 74 k-points) to 23 s (bands at 291 k-points) on 16 vCPUs (AMD EPYC), summing to 80 s.", "BoltzTraP2, band interpolation and Boltzmann transport (46 atoms, 4 bands, 325 irreducible k-points): 3 s on 4 vCPUs (Intel Xeon).", "Together these used 22 vCPU-minutes."]}}